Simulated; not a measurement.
{"formula": "GaPO3Se", "space_group": "P1", "property": "orbital make-up of the electronic states", "method": {"name": "r²SCAN, with Löwdin's projections of the states", "program": "our DFT code", "known_error": "In our tests on 61 crystals, our DFT code and VASP agreed within 0.05 eV on a centre and 1 point on a share nine times in ten, but another choice of orbitals often changes a share by 10 to 60% of itself, and typically moves a centre by 0.1 eV, or by 0.3 for an early metal's d and 0.7 for a metal's p."}, "notes": ["Our DFT code projects the states on free atoms' orbitals, made orthogonal by Löwdin's method, and our own script averages over energy, so counts and shares are approximate.", "A shell's centre is the mean energy of the middle 80% of its filled states, over all its element's atoms, and its marks are the means around their 10% and 90% points. Its count includes its share of the bonds, so a formally empty shell has one too.", "What a shell has below the lowest energy that is counted, as in the 2s bands of N, O and F, is left out, so its count can be short.", "Energies are from the valence-band top, and states are counted down to −12 eV, or −17 for Ga 4s. A shell may have gaps between its marks, so its centre is a mean and needn't be a level. Weight in a distant band can pull a mark far out, and the centre too.", "The shares of the highest filled and the lowest empty state are means over any states that are degenerate with them. Those within 0.3 eV can differ, since a flatter band nearby can outweigh that state.", "The rest of the states lies in shells that aren't named, such as most elements' outer s, or in no orbital, as between the atoms.", "These states are calculated without spin–orbit coupling, which would split Se 4p.", "The remaining notes are on the crystal's structure and ground state.", "The gap in r²SCAN is typically 20 to 30% too narrow, by our tests."], "structure": {"cell": {"a": 4.867, "b": 5.015, "c": 5.562, "alpha": 112.66, "beta": 92.83, "gamma": 117.77}, "sites": [["Ga", "1a", 0, 0, 0], ["P", "1a", 0.7417, 0.4893, 0.2334], ["O", "1a", 0.4077, 0.2662, 0.2543], ["O", "1a", 0.7333, 0.7458, 0.1519], ["O", "1a", 0.8538, 0.2857, 0.0233], ["Se", "1a", 0.1256, 0.7389, 0.6113]], "relaxed_in": "r²SCAN", "starting_structure": "a calculated one from the Open Quantum Materials Database"}, "values": {"filled_shells": {"Ga 4s": {"electrons_per_atom": 0.7, "centre_eV": -7.39, "lower_mark_eV": -11.5, "upper_mark_eV": -2.1}, "Ga 4p": {"electrons_per_atom": 0.9, "centre_eV": -4.86, "lower_mark_eV": -8.4, "upper_mark_eV": -1.3}, "P 3p": {"electrons_per_atom": 1.2, "centre_eV": -5.88, "lower_mark_eV": -7.6, "upper_mark_eV": -3.0}, "O 2p": {"electrons_per_atom": 4.9, "centre_eV": -4.12, "lower_mark_eV": -7.9, "upper_mark_eV": -2.0}, "Se 4p": {"electrons_per_atom": 4.4, "centre_eV": -1.46, "lower_mark_eV": -5.0, "upper_mark_eV": -0.1}}, "shares_within_0.3_eV_of_the_valence_band_top_percent": {"Se 4p": 85, "O 2p": 10, "Ga 4p": 2, "P 3p": 1, "the rest": 2}, "shares_within_0.3_eV_of_the_conduction_band_bottom_percent": {"Ga 4s": 37, "Se 4p": 20, "O 2p": 7, "Ga 4p": 3, "P 3p": 1, "the rest": 32}, "shares_of_the_highest_filled_state_percent": {"Se 4p": 85, "O 2p": 12, "Ga 4p": 1, "P 3p": 1, "the rest": 1}, "shares_of_the_lowest_empty_state_percent": {"Ga 4s": 39, "Se 4p": 20, "O 2p": 6, "P 3p": 1, "the rest": 34}}, "ground_state": {"method": "r²SCAN", "program": "our DFT code", "energy_above_hull_meV_per_atom": 87, "magnetic_order": "none"}, "run_times": {"this_property": ["Our DFT code, r²SCAN single point with density of states (6 atoms, 210 k-points, 2,156-point k-mesh for the density of states): 21 s on 16 vCPUs (AMD EPYC)."]}}